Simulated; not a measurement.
{"material": "In(101) on Mg-ended MgB₂(0001) (aluminium diboride structure)", "family": "metal films on borides", "design": {"metal": "In(101)", "substrate": "MgB2(0001):Mg"}, "interface": "In(101) on Mg-ended MgB₂(0001) (aluminium diboride structure)", "metal_structure": "body-centred tetragonal", "model": "A clean film on a clean face, at 0 K. It is strained to a common cell with at least six of its atoms to a layer, and never to a smaller one or a multiple of that, even where the two lattices match, so it usually meets the face at many different sites. The work of adhesion is the work to part them, or twice the metal's surface energy if that is less. The contact angle follows from it by the Young–Dupré equation.", "method": "r²SCAN+rVV10 with PAW at 450 eV, in the DFT code. The learned potential PET-MAD searched for the face's reconstruction and the film's placing, and DFT relaxed the lowest that it found, with the ceramic's lower half held and the film's outer layers rigid. There is no dipole correction. Each material's crystal and surface energy, and an insulator's band edges, were calculated once beforehand, and aren't among this design's timed runs.", "check_against_measurements": {"summary": "The work of adhesion was compared with published wetting, mostly read at second hand (Samsonov 1973, Passerone 2006 and 2007, and others). Nearly all is of liquid drops, whose works were divided by 0.78, the median ratio of the liquids' measured tensions to the calculated surface energies. On 18 pairs, changes were 1.21 J/m² off, against 1.36 for predicting none. All 18 were calculated to wet fully, though 13 were measured at over 90°, perhaps on oxidised faces. Each value is then twice the metal's surface energy, whatever the substrate. With one disputed pair, Cu on TiB₂, the method is no better than predicting no change. The height is unchecked. Those pairs are all on TiB₂, ZrB₂ and HfB₂, so the other borides are unchecked, as are films of Sb, Bi and compounds.", "properties": {"work of adhesion": {"bar": "missed, with an error in a change of 1.21 J/m² where at most 0.45 was allowed, and 55% of signs right where 80% were needed", "least_change_taken_as_resolved": "1.3 J/m²"}}}, "warnings": ["This face's ending names its highest atoms, or an ionic crystal's highest cation, which needn't make up its whole outer plane."], "work_of_adhesion_J_per_m2": 1.03, "work_to_part_J_per_m2": 1.63, "work_to_part_before_sides_relax_J_per_m2": 1.66, "work_to_part_by_PET_MAD_J_per_m2": 1.19, "given_back_as_sides_relax_J_per_m2": {"film": 0.02, "ceramic": 0.01}, "contact_angle_degrees": 0, "metal_surface_energy_J_per_m2": 0.52, "ceramic_surface_energy_mean_of_both_faces_J_per_m2": 2.31, "first_layer_above_highest_ceramic_atom_angstrom": 2.64, "first_layer_to_nearest_ceramic_atom": {"In–Mg": {"least_angstrom": 2.88, "mean_angstrom": 2.95, "film_atoms": 8, "film_atoms_near_the_least": 8, "near_means_within_angstrom": 0.35}, "In–B": {"least_angstrom": 4.25, "mean_angstrom": 4.38, "film_atoms": 8, "film_atoms_near_the_least": 7, "near_means_within_angstrom": 0.35}}, "in_the_top_angstrom_of_a_cell_of_the_bare_face": "1 Mg", "area_angstrom2": 73.3, "film_principal_strains": [0.0256, -0.059], "angle_as_laid_between_film_shortest_in_plane_bond_and_face_shortest_repeat_degrees": 19.1, "k_mesh": [3, 3, 1], "crystals": ["MgB₂ is indexed in P6/mmm, with a = 3.067 Å, c = 3.504 Å, as DFT relaxed it. It started from the Crystallography Open Database's entry 1000026, which PET-MAD relaxed first."], "structure_relaxed_by_PET_MAD": {"cell_angstrom": [[6.135, 5.313, 0.0], [-4.601, 7.97, 0.0], [0.0, 0.0, 30.519]], "elements": ["Mg", "Mg", "Mg", "Mg", "Mg", "Mg", "Mg", "Mg", "Mg", "B", "B", "B", "B", "B", "B", "B", "B", "B", "B", "B", "B", "B", "B", "B", "B", "B", "B", "Mg", "Mg", "Mg", "Mg", "Mg", "Mg", "Mg", "Mg", "Mg", "B", "B", "B", "B", "B", "B", "B", "B", "B", "B", "B", "B", "B", "B", "B", "B", "B", "B", "Mg", "Mg", "Mg", "Mg", "Mg", "Mg", "Mg", "Mg", "Mg", "B", "B", "B", "B", "B", "B", "B", "B", "B", "B", "B", "B", "B", "B", "B", "B", "B", "B", "In", "In", "In", "In", "In", "In", "In", "In", "In", "In", "In", "In", "In", "In", "In", "In", "In", "In", "In", "In", "In", "In", "In", "In", "In", "In", "In", "In", "In", "In", "In", "In"], "positions_angstrom": [[0.015, 10.582, 14.077], [-1.569, 7.949, 14.06], [1.524, 7.938, 14.108], [3.078, 10.619, 14.116], [0.028, 5.325, 14.061], [3.106, 5.306, 14.112], [4.602, 7.994, 14.086], [1.542, 2.666, 14.077], [1.521, 13.284, 14.115], [-3.074, 8.849, 12.446], [1.538, 11.503, 12.455], [-1.536, 6.19, 12.441], [0.005, 8.843, 12.443], [3.07, 8.849, 12.45], [0.005, 3.54, 12.452], [1.547, 6.196, 12.438], [4.606, 6.194, 12.447], [3.077, 3.537, 12.453], [-1.532, 9.734, 12.446], [-3.074, 7.074, 12.437], [0.003, 7.079, 12.441], [1.539, 9.73, 12.451], [-1.534, 4.425, 12.441], [1.547, 4.427, 12.449], [3.072, 7.081, 12.445], [-0.0, 1.768, 12.454], [4.61, 4.422, 12.453], [0.002, 10.624, 10.7], [-1.535, 7.969, 10.697], [1.535, 7.969, 10.696], [-3.069, 5.311, 10.696], [0.002, 5.312, 10.697], [3.072, 5.312, 10.698], [-1.532, 2.657, 10.698], [1.534, 2.657, 10.7], [-0.002, -0.001, 10.698], [-3.068, 8.855, 8.992], [1.534, 11.512, 8.992], [-1.534, 6.199, 8.992], [0.0, 8.855, 8.992], [3.068, 8.855, 8.992], [-0.0, 3.542, 8.992], [1.534, 6.199, 8.992], [4.601, 6.199, 8.992], [3.068, 3.542, 8.992], [-1.534, 9.741, 8.992], [-3.068, 7.084, 8.992], [-0.0, 7.084, 8.992], [1.534, 9.741, 8.992], [-1.534, 4.428, 8.992], [1.534, 4.428, 8.992], [3.068, 7.084, 8.992], [-0.0, 1.771, 8.992], [4.601, 4.428, 8.992], [0.006, 10.625, 7.206], [-1.528, 7.968, 7.206], [1.54, 7.968, 7.206], [-3.062, 5.312, 7.206], [0.006, 5.312, 7.206], [3.073, 5.312, 7.206], [-1.528, 2.655, 7.206], [1.54, 2.655, 7.206], [-4.595, 7.968, 7.206], [-3.066, 8.85, 5.5], [1.536, 11.507, 5.5], [-1.532, 6.194, 5.5], [0.002, 8.85, 5.5], [3.069, 8.85, 5.5], [0.002, 3.537, 5.5], [1.536, 6.194, 5.5], [4.603, 6.194, 5.5], [3.069, 3.537, 5.5], [-1.519, 9.744, 5.5], [-3.053, 7.087, 5.5], [0.015, 7.087, 5.5], [1.548, 9.744, 5.5], [-1.519, 4.431, 5.5], [1.548, 4.431, 5.5], [3.082, 7.087, 5.5], [0.015, 1.774, 5.5], [4.616, 4.431, 5.5], [4.719, 6.683, 16.731], [5.131, 9.918, 16.722], [2.735, 12.389, 16.713], [7.878, 11.155, 16.732], [5.602, 13.501, 16.776], [2.996, 15.642, 16.992], [2.268, 9.171, 16.749], [5.781, 16.892, 16.793], [2.819, 7.517, 19.49], [3.204, 10.866, 19.457], [0.688, 13.181, 19.495], [6.077, 11.864, 19.48], [3.579, 14.144, 19.612], [5.653, 8.559, 19.557], [6.468, 15.181, 19.512], [3.938, 17.507, 19.551], [3.362, 5.944, 22.32], [3.746, 9.265, 22.32], [1.253, 11.589, 22.32], [6.621, 10.261, 22.32], [4.129, 12.585, 22.32], [1.637, 14.91, 22.32], [7.005, 13.581, 22.32], [4.512, 15.906, 22.32], [4.38, 7.566, 25.019], [4.764, 10.886, 25.019], [2.271, 13.211, 25.019], [7.64, 11.882, 25.019], [5.147, 14.207, 25.019], [2.655, 16.532, 25.019], [1.888, 9.89, 25.019], [5.531, 17.528, 25.019]]}, "structure_relaxed_by_DFT": {"cell_angstrom": [[6.135, 5.313, 0.0], [-4.601, 7.97, 0.0], [0.0, 0.0, 30.519]], "elements": ["Mg", "Mg", "Mg", "Mg", "Mg", "Mg", "Mg", "Mg", "Mg", "B", "B", "B", "B", "B", "B", "B", "B", "B", "B", "B", "B", "B", "B", "B", "B", "B", "B", "Mg", "Mg", "Mg", "Mg", "Mg", "Mg", "Mg", "Mg", "Mg", "B", "B", "B", "B", "B", "B", "B", "B", "B", "B", "B", "B", "B", "B", "B", "B", "B", "B", "Mg", "Mg", "Mg", "Mg", "Mg", "Mg", "Mg", "Mg", "Mg", "B", "B", "B", "B", "B", "B", "B", "B", "B", "B", "B", "B", "B", "B", "B", "B", "B", "B", "In", "In", "In", "In", "In", "In", "In", "In", "In", "In", "In", "In", "In", "In", "In", "In", "In", "In", "In", "In", "In", "In", "In", "In", "In", "In", "In", "In", "In", "In", "In", "In"], "positions_angstrom": [[0.01, 10.596, 14.087], [-1.567, 7.968, 14.093], [1.52, 7.952, 14.117], [3.076, 10.621, 14.124], [0.018, 5.326, 14.09], [3.099, 5.307, 14.119], [4.602, 7.996, 14.108], [1.537, 2.675, 14.06], [1.524, 13.292, 14.133], [-3.072, 8.855, 12.472], [1.536, 11.513, 12.474], [-1.536, 6.202, 12.469], [0.002, 8.854, 12.47], [3.071, 8.855, 12.475], [-0.001, 3.545, 12.464], [1.537, 6.202, 12.472], [4.603, 6.201, 12.474], [3.071, 3.545, 12.467], [-1.531, 9.739, 12.468], [-3.068, 7.083, 12.471], [0.002, 7.082, 12.47], [1.536, 9.739, 12.475], [-1.536, 4.43, 12.468], [1.538, 4.43, 12.464], [3.071, 7.084, 12.482], [-0.001, 1.771, 12.467], [4.608, 4.428, 12.474], [0.003, 10.627, 10.72], [-1.533, 7.97, 10.72], [1.538, 7.97, 10.723], [-3.069, 5.313, 10.722], [-0.001, 5.314, 10.719], [3.07, 5.315, 10.721], [-1.535, 2.656, 10.721], [1.534, 2.656, 10.719], [0.0, -0.0, 10.721], [-3.068, 8.855, 8.992], [1.534, 11.512, 8.992], [-1.534, 6.199, 8.992], [0.0, 8.855, 8.992], [3.068, 8.855, 8.992], [0.0, 3.542, 8.992], [1.534, 6.199, 8.992], [4.601, 6.199, 8.992], [3.068, 3.542, 8.992], [-1.534, 9.741, 8.992], [-3.068, 7.084, 8.992], [0.0, 7.084, 8.992], [1.534, 9.741, 8.992], [-1.534, 4.428, 8.992], [1.534, 4.428, 8.992], [3.068, 7.084, 8.992], [-0.0, 1.771, 8.992], [4.601, 4.428, 8.992], [0.006, 10.625, 7.206], [-1.528, 7.968, 7.206], [1.54, 7.968, 7.206], [-3.062, 5.312, 7.206], [0.006, 5.312, 7.206], [3.073, 5.312, 7.206], [-1.528, 2.655, 7.206], [1.54, 2.655, 7.206], [-4.595, 7.968, 7.206], [-3.066, 8.85, 5.5], [1.536, 11.507, 5.5], [-1.532, 6.194, 5.5], [0.002, 8.85, 5.5], [3.069, 8.85, 5.5], [0.002, 3.537, 5.5], [1.536, 6.194, 5.5], [4.603, 6.194, 5.5], [3.069, 3.537, 5.5], [-1.519, 9.744, 5.5], [-3.053, 7.087, 5.5], [0.015, 7.087, 5.5], [1.548, 9.744, 5.5], [-1.519, 4.431, 5.5], [1.548, 4.431, 5.5], [3.082, 7.087, 5.5], [0.015, 1.774, 5.5], [4.616, 4.431, 5.5], [4.734, 6.606, 16.721], [5.181, 9.814, 16.747], [2.787, 12.297, 16.71], [7.891, 11.108, 16.75], [5.64, 13.417, 16.801], [3.051, 15.532, 16.907], [2.301, 9.125, 16.764], [5.827, 16.821, 16.818], [2.805, 7.525, 19.507], [3.183, 10.863, 19.504], [0.674, 13.191, 19.532], [6.066, 11.83, 19.519], [3.565, 14.136, 19.617], [5.659, 8.545, 19.57], [6.443, 15.163, 19.524], [3.933, 17.487, 19.535], [3.346, 5.99, 22.364], [3.729, 9.31, 22.364], [1.237, 11.635, 22.364], [6.605, 10.307, 22.364], [4.112, 12.631, 22.364], [1.62, 14.956, 22.364], [6.988, 13.627, 22.364], [4.496, 15.952, 22.364], [4.364, 7.612, 25.063], [4.747, 10.932, 25.063], [2.255, 13.257, 25.063], [7.623, 11.928, 25.063], [5.131, 14.253, 25.063], [2.638, 16.577, 25.063], [1.871, 9.936, 25.063], [5.514, 17.574, 25.063]]}, "work_of_adhesion_is_capped": "The calculated work to part is larger than the metal's own work of cohesion, so the work of adhesion is the latter. The work to part is the interface's, and a margin of under about 0.1 J/m² doesn't settle which would break first.", "run_times": ["search of a film's placings with PET-MAD (113 atoms): 50 s on 16 vCPUs (AMD EPYC).", "r²SCAN+rVV10 relaxation of a slab, 5 runs (32 to 113 atoms): 19 to 274 s each on 16 vCPUs (AMD EPYC, Intel Xeon)."]}